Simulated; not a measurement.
{"series": "Capture at the (+5/+4) level of S on an anion's site, in several hosts", "what_changes": "the host", "about": "These values are gathered from the members' own records, and the series may have further members that aren't given here. A pair of members is compared in the methods that have both. The methods disagree on it if two put it in opposite orders, each by more than any stated margin, and it's otherwise too close to tell if one is within that margin. Signs are counted likewise. A percentage is null where the mean size is within the margin. Agreement between methods doesn't show that they're right.", "quantities": [{"quantity": "the level above the valence band, in eV", "methods_and_checks": ["DFT, in supercells of 120 to 224 sites, with the screened hybrid HSE06, r²SCAN with 1/ε∞ of exact exchange (DD-r²SCAN), the middle-range hybrid HISS and plain r²SCAN. Each has its own band edges and its own curves, along the line between the two charges' minima. A small v is a vacancy. HSE06's levels passed their lab check, missing 55 measured ones, mostly in Si, Ge and GaN, by 0.13 eV on average (10% of the gap), while HISS's and r²SCAN's failed it. HSE06's differences within a host missed by 0.14 eV, nearly their own mean size, its only three in oxides were about 0.4 eV too shallow, and no gate oxide or silicon nitride was checked."], "members": [{"member": "S_O in monoclinic ZrO₂", "note": "It lies on site 2 of O's 2 kinds (3 Zr at a mean 2.09 Å in the crystal). +5 is never the stable charge. +4 is never the stable charge. Its own record has further notes. In S_O(+5), S has left its site. In S_O(+4), S has left its site. It's outside the gap in r²SCAN.", "HSE06": 0.55, "DD-r²SCAN": 0.91, "HISS": 0.97, "r²SCAN": -0.06}, {"member": "S_O in monoclinic HfO₂", "note": "It lies on site 2 of O's 2 kinds (3 Hf at a mean 2.08 Å in the crystal). +5 is never the stable charge. Its own record has further notes. In S_O(+5), S has left its site. In S_O(+4), S has left its site. It's outside the gap in r²SCAN. The search for starts, in HSE06 or r²SCAN, met a state well under its own lowest S_O(+4), at this charge or another, in which the host had rearranged further or another defect had formed. That state wasn't taken as a start.", "HSE06": 0.32, "DD-r²SCAN": 0.72, "HISS": 0.71, "r²SCAN": -0.31}, {"member": "S_O in α-Al₂O₃", "note": "Its own record has further notes. In S_O(+5), S has left its site. In S_O(+4), S has left its site.", "HSE06": 1.02, "DD-r²SCAN": 2.07, "HISS": 1.59, "r²SCAN": 0.35}], "agreement": {"margin": 0.03, "all methods": {"on_each_member's_sign": {"agree": 1, "disagree": 2}, "on_each_pair's_order": {"agree": 3, "disagree": 0}}, "DD-r²SCAN against HSE06": {"on_each_member's_sign": {"agree": 3, "disagree": 0}, "on_each_pair's_order": {"agree": 3, "disagree": 0}, "mean_difference": 0.603, "mean_absolute_difference_as_percent_of_the_mean_size": 95.8, "mean_absolute_difference_in_changes_between_members_as_percent_of_their_mean_size": 98.6}, "HISS against HSE06": {"on_each_member's_sign": {"agree": 3, "disagree": 0}, "on_each_pair's_order": {"agree": 3, "disagree": 0}, "mean_difference": 0.46, "mean_absolute_difference_as_percent_of_the_mean_size": 73.0, "mean_absolute_difference_in_changes_between_members_as_percent_of_their_mean_size": 25.7}, "r²SCAN against HSE06": {"on_each_member's_sign": {"agree": 1, "disagree": 2}, "on_each_pair's_order": {"agree": 3, "disagree": 0}, "mean_difference": -0.637, "mean_absolute_difference_as_percent_of_the_mean_size": 101.1, "mean_absolute_difference_in_changes_between_members_as_percent_of_their_mean_size": 8.6}}}, {"quantity": "the mean of the two charges' relaxation energies, in eV", "methods_and_checks": ["DFT, in supercells of 120 to 224 sites, with the screened hybrid HSE06, r²SCAN with 1/ε∞ of exact exchange (DD-r²SCAN), the middle-range hybrid HISS and plain r²SCAN. Each has its own band edges and its own curves, along the line between the two charges' minima. A small v is a vacancy. These missed their lab check: 20 in HSE06, mostly in GaN, were too large by 0.17 eV on average (53% of their mean), as an offset and not a factor, though changes within a host were good to 28%."], "members": [{"member": "S_O in monoclinic ZrO₂", "note": "It lies on site 2 of O's 2 kinds (3 Zr at a mean 2.09 Å in the crystal). +5 is never the stable charge. +4 is never the stable charge. Its own record has further notes. In S_O(+5), S has left its site. In S_O(+4), S has left its site. r²SCAN's rests on an extended curve.", "HSE06": 1.14, "DD-r²SCAN": 1.19, "HISS": 1.28, "r²SCAN": 0.98}, {"member": "S_O in monoclinic HfO₂", "note": "It lies on site 2 of O's 2 kinds (3 Hf at a mean 2.08 Å in the crystal). +5 is never the stable charge. Its own record has further notes. In S_O(+5), S has left its site. In S_O(+4), S has left its site. r²SCAN's rests on an extended curve.", "HSE06": 1.27, "DD-r²SCAN": 1.34, "HISS": 1.44, "r²SCAN": 1.13}, {"member": "S_O in α-Al₂O₃", "note": "Its own record has further notes. In S_O(+5), S has left its site. In S_O(+4), S has left its site.", "HSE06": 1.48, "DD-r²SCAN": 1.61, "HISS": 1.61, "r²SCAN": 1.39}], "agreement": {"margin": 0.03, "all methods": {"on_each_member's_sign": {"agree": 3, "disagree": 0}, "on_each_pair's_order": {"agree": 3, "disagree": 0}}, "DD-r²SCAN against HSE06": {"on_each_member's_sign": {"agree": 3, "disagree": 0}, "on_each_pair's_order": {"agree": 3, "disagree": 0}, "mean_difference": 0.0833, "mean_absolute_difference_as_percent_of_the_mean_size": 6.4, "mean_absolute_difference_in_changes_between_members_as_percent_of_their_mean_size": 23.5}, "HISS against HSE06": {"on_each_member's_sign": {"agree": 3, "disagree": 0}, "on_each_pair's_order": {"agree": 3, "disagree": 0}, "mean_difference": 0.147, "mean_absolute_difference_as_percent_of_the_mean_size": 11.3, "mean_absolute_difference_in_changes_between_members_as_percent_of_their_mean_size": 11.8}, "r²SCAN against HSE06": {"on_each_member's_sign": {"agree": 3, "disagree": 0}, "on_each_pair's_order": {"agree": 3, "disagree": 0}, "mean_difference": -0.13, "mean_absolute_difference_as_percent_of_the_mean_size": 10.0, "mean_absolute_difference_in_changes_between_members_as_percent_of_their_mean_size": 20.6}}}, {"quantity": "the classical barrier to capturing a hole, in eV, where the level is in the gap and the curves give one under 2.5", "methods_and_checks": ["DFT, in supercells of 120 to 224 sites, with the screened hybrid HSE06, r²SCAN with 1/ε∞ of exact exchange (DD-r²SCAN), the middle-range hybrid HISS and plain r²SCAN. Each has its own band edges and its own curves, along the line between the two charges' minima. A small v is a vacancy. These missed their lab check: half of 16 in HSE06 were 0.12 to 2.3 eV where the measured activation energy is under 0.09, so a high one doesn't show that the real capture is slow."], "members": [{"member": "S_O in monoclinic ZrO₂", "note": "It lies on site 2 of O's 2 kinds (3 Zr at a mean 2.09 Å in the crystal). +5 is never the stable charge. +4 is never the stable charge. Its own record has further notes. In S_O(+5), S has left its site. In S_O(+4), S has left its site.", "HSE06": 0.07, "DD-r²SCAN": 0.01, "HISS": 0.02}, {"member": "S_O in monoclinic HfO₂", "note": "It lies on site 2 of O's 2 kinds (3 Hf at a mean 2.08 Å in the crystal). +5 is never the stable charge. Its own record has further notes. In S_O(+5), S has left its site. In S_O(+4), S has left its site.", "DD-r²SCAN": 0.09}, {"member": "S_O in α-Al₂O₃", "note": "Its own record has further notes. In S_O(+5), S has left its site. In S_O(+4), S has left its site.", "HSE06": 0.04, "DD-r²SCAN": 0.03, "HISS": 0.0}]}]}